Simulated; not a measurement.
{"series": "Ga on Nb's site in different crystals", "what_changes": "the host, in order of its band gap", "about": "These values are gathered from the members' own records, and the series may have further members that aren't given here. A pair of members is compared in the methods that have both. The methods disagree on it if two put it in opposite orders, each by more than any stated margin, and it's otherwise too close to tell if one is within that margin. Signs are counted likewise. A percentage is null where the mean size is within the margin. Agreement between methods doesn't show that they're right.", "quantities": [{"quantity": "the acceptor level, at which it turns negative, in eV above the valence-band top", "methods_and_checks": ["Each member is one guest atom in a supercell at one k-point, corrected for the cell's size, and usually by a larger cell in r²SCAN, which in narrow gaps has four. With VASP its structures were searched for in PBEsol and relaxed in r²SCAN, with rVV10 where that is named. The hybrids HSE06 and DD-RSH-CAM, in our DFT code, start mainly from those and from each other's, and r²SCAN's levels are set against HSE06's band edges, so the three aren't independent. Spin–orbit coupling is left out. Where an element has several sites, members may be on different ones. A value that isn't settled is left out, and the members' own records have further doubts. On 104 measured levels r²SCAN was 14% of the gap off on average, which passed our mark. It missed on 3d metals on a site and in Ge. On 105 measured levels HSE06 was 13% of the gap off on average, which passed our mark. It missed on 3d metals on a site, on interstitials and in Ge. On 98 measured levels DD-RSH-CAM was 16% of the gap off on average, which passed our mark. It missed on 3d metals on a site, on interstitials, in Ge, on single acceptors, on interstitial hydrogen and on 3d metals. The tests of the method as it's run here weren't blind: the calculation, and our rules for which values count, were refined after results on those cases had been seen, though nothing was fitted to them. In earlier blind tests against measurement, all three passed our mark on hydrogen and missed it on single donors, and r²SCAN passed it on 3d metals and missed it on single acceptors. A level in the gap is never negative, so the tally of signs says nothing here."], "members": [{"member": "Nb2O5 (C2/c)", "note": "It is (0/−2) in r²SCAN. In DD-RSH-CAM a state came from a start with a further trapped hole, which r²SCAN wasn't given.", "r²SCAN": 1.27, "HSE06": 1.18, "DD-RSH-CAM": 1.72}, {"member": "LiNbO3 (R3c)", "note": "It is (+2/−2) in each method.", "r²SCAN": 1.51, "HSE06": 1.71, "DD-RSH-CAM": 2.49}], "agreement": {"margin": 0.05, "all methods": {"on_each_member's_sign": {"agree": 2, "disagree": 0}, "on_each_pair's_order": {"agree": 1, "disagree": 0}}, "HSE06 against r²SCAN": {"on_each_member's_sign": {"agree": 2, "disagree": 0}, "on_each_pair's_order": {"agree": 1, "disagree": 0}, "mean_difference": 0.055, "mean_absolute_difference_as_percent_of_the_mean_size": 10.4, "mean_absolute_difference_in_changes_between_members_as_percent_of_their_mean_size": 120.8}, "DD-RSH-CAM against r²SCAN": {"on_each_member's_sign": {"agree": 2, "disagree": 0}, "on_each_pair's_order": {"agree": 1, "disagree": 0}, "mean_difference": 0.715, "mean_absolute_difference_as_percent_of_the_mean_size": 51.4, "mean_absolute_difference_in_changes_between_members_as_percent_of_their_mean_size": 220.8}}}, {"quantity": "formation energy from the elements at 0 K, with the Fermi level in mid-gap, in eV", "methods_and_checks": ["The guest comes from its element at 0 K, and any atom that it replaces returns to its own, so no compound limits their chemical potentials. The Fermi level is in the middle of HSE06's gap, and each method has its own lowest charge there. The elements have r²SCAN's structures and magnetic orders in each method, but for weak moments and moves worth under 0.05 eV, and any change that r²SCAN found in a larger supercell is added in each. Unless it's noted otherwise, the r²SCAN and rev-vdW-DF2 values are VASP's, shifted by our DFT code's difference from it on single points in r²SCAN. The HSE06 value comes from the same code and supercells as its levels, with no dispersion forces. The rev-vdW-DF2 value comes from single points in VASP on r²SCAN's structures and spins, at each charge within 0.5 eV of the lowest in r²SCAN. HSE06's and rev-vdW-DF2's formation energies haven't been checked against measurements."], "members": [{"member": "Nb2O5 (C2/c)", "note": "HSE06's value rests on elemental Nb, and a hybrid is poorly suited to a metal with partly filled d bands. The shift of VASP's values is 0.54 eV upwards. In DD-RSH-CAM a state came from a start with a further trapped hole, which r²SCAN wasn't given.", "r²SCAN": 5.78, "HSE06": 5.83, "rev-vdW-DF2": 5.54}, {"member": "LiNbO3 (R3c)", "note": "HSE06's value rests on elemental Nb, and a hybrid is poorly suited to a metal with partly filled d bands. The shift of VASP's values is 0.62 eV upwards.", "r²SCAN": 5.66, "HSE06": 5.68, "rev-vdW-DF2": 5.41}], "agreement": {"margin": 0.1, "all methods": {"on_each_member's_sign": {"agree": 2, "disagree": 0}, "on_each_pair's_order": {"agree": 1, "disagree": 0}}, "HSE06 against r²SCAN": {"on_each_member's_sign": {"agree": 2, "disagree": 0}, "on_each_pair's_order": {"agree": 1, "disagree": 0}, "mean_difference": 0.035, "mean_absolute_difference_as_percent_of_the_mean_size": 0.6, "mean_absolute_difference_in_changes_between_members_as_percent_of_their_mean_size": 25.0}, "rev-vdW-DF2 against r²SCAN": {"on_each_member's_sign": {"agree": 2, "disagree": 0}, "on_each_pair's_order": {"agree": 1, "disagree": 0}, "mean_difference": -0.245, "mean_absolute_difference_as_percent_of_the_mean_size": 4.3, "mean_absolute_difference_in_changes_between_members_as_percent_of_their_mean_size": 8.3}}}]}